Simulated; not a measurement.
{"formula": "Li2CO3", "space_group": "C2/c", "property": "Seebeck coefficient against doping and temperature", "of": {"carriers": "electrons"}, "method": {"name": "Boltzmann equation at a constant relaxation time, on HSE06's bands with spin–orbit coupling, as our own script fitted them to its levels and r²SCAN's", "program": "The DFT code and BoltzTraP2 26.3.1", "known_error": "In our only tests with gaps over 1 eV in r²SCAN, on three oxides and TiCoSb, whose gaps reach 2.2 eV, it fell short of all 14 measured coefficients, typically by a third."}, "notes": ["BoltzTraP2 interpolated the bands from 356 k-points that symmetry leaves distinct, and misses further points near the edges by about 1 meV.", "Each mass is that of one parabolic band with as many electrons and the same conductivity or Seebeck coefficient.", "The values without an axis are for grains of all orientations side by side. In so low a symmetry the axes are the conductivity's principal ones, which are found anew at each doping and temperature.", "While one sign of carrier conducts, the coefficient depends on how the relaxation time changes with energy, and not on its length. The second set of values has scattering in proportion to the density of states, which in doped crystals missed measurements by more, nearly always falling short, and sometimes had the wrong sign.", "The highest power factor is sought among the dopings of 10¹⁷ to 10²¹ per cm³ that give the coefficient the carriers' own sign, and leave the Fermi level within 0.5 eV of the gap.", "Doping only moves the Fermi level in the static crystal's bands, which is crude at 10²¹ per cm³. Phonon drag and polarons are left out, and whether the crystal can be so doped or so heated isn't calculated.", "The remaining notes are on the crystal's structure and ground state.", "The gap in r²SCAN is typically 20 to 30% too narrow, by our tests."], "caution": "The crystal's structure or ground state is in some doubt; see the notes after the results.", "values": {"net_doping_per_cm3": [1e+18, 1e+19, 1e+20, 1e+21], "seebeck_coefficient_microvolt_per_K": {"300 K": [-614, -416, -220, -62], "600 K": [-689, -491, -294, -113], "900 K": [-734, -535, -338, -150]}, "seebeck_coefficient_with_scattering_by_density_of_states_microvolt_per_K": {"300 K": [-586, -389, -196, -43], "600 K": [-658, -460, -264, -83], "900 K": [-698, -500, -302, -113]}, "seebeck_coefficient_by_axis_microvolt_per_K": {"best conducting": {"300 K": [-611, -413, -218, -60], "600 K": [-685, -487, -290, -109], "900 K": [-729, -531, -334, -146]}, "second": {"300 K": [-612, -414, -219, -61], "600 K": [-687, -489, -292, -112], "900 K": [-732, -533, -336, -148]}, "third": {"300 K": [-639, -440, -244, -76], "600 K": [-715, -517, -319, -131], "900 K": [-758, -559, -361, -167]}}, "conductivity_over_relaxation_time_1e18_per_ohm_m_s": {"300 K": [0.016, 0.16, 1.6, 16], "600 K": [0.016, 0.16, 1.6, 15], "900 K": [0.015, 0.15, 1.5, 14]}, "conductivity_over_relaxation_time_by_axis_1e18_per_ohm_m_s": {"best conducting": {"300 K": [0.025, 0.25, 2.5, 23], "600 K": [0.024, 0.24, 2.4, 22], "900 K": [0.022, 0.22, 2.2, 21]}, "second": {"300 K": [0.019, 0.19, 1.9, 18], "600 K": [0.018, 0.18, 1.8, 17], "900 K": [0.017, 0.17, 1.7, 16]}, "third": {"300 K": [0.0044, 0.044, 0.46, 6.0], "600 K": [0.0053, 0.053, 0.54, 6.1], "900 K": [0.0057, 0.057, 0.57, 6.1]}}, "fermi_level_above_the_conduction_band_bottom_eV": {"300 K": [-0.13, -0.06, 0.0, 0.14], "600 K": [-0.3, -0.18, -0.05, 0.13], "900 K": [-0.49, -0.31, -0.13, 0.1]}, "conductivity_mass_in_electron_masses": {"300 K": [1.7, 1.7, 1.7, 1.8], "600 K": [1.8, 1.8, 1.8, 1.9], "900 K": [1.9, 1.9, 1.9, 2.0]}, "seebeck_mass_in_electron_masses": {"300 K": [2.5, 2.5, 2.5, 2.1], "600 K": [2.3, 2.3, 2.3, 2.1], "900 K": [2.1, 2.1, 2.1, 2.0]}, "highest_power_factor_over_relaxation_time_1e10_W_per_m_K2_s": {"300 K": 8.8, "600 K": 20, "900 K": 32}, "doping_at_that_power_factor_per_cm3": {"300 K": 2e+20, "600 K": 6e+20, "900 K": 9e+20}, "seebeck_coefficient_at_that_power_factor_microvolt_per_K": {"300 K": -153, "600 K": -154, "900 K": -161}, "gap_of_these_bands_eV": 7.2}, "structure": {"cell": {"a": 8.313, "b": 4.971, "c": 6.127, "beta": 114.12}, "sites": [["Li", "8f", 0.1971, 0.0523, 0.3368], ["C", "4e", 0, 0.5659, 0.25], ["O", "4e", 0, 0.8219, 0.25], ["O", "8f", 0.1467, 0.4352, 0.3135]], "relaxed_in": "r²SCAN", "starting_structure": "a measured one from the Crystallography Open Database"}, "ground_state": {"method": "r²SCAN", "program": "dft", "energy_above_hull_meV_per_atom": 0, "magnetic_order": "none"}, "notes_on_the_results": {"notes": ["The bands are r²SCAN's, corrected by a fit to HSE06's own levels at 65 k-points. Near the edges the fit misses a point that is left out of it by about 1 meV, on average.", "The bands have a gap of 7.20 eV, against a gap of 5.84 eV in r²SCAN with spin–orbit coupling.", "Within 0.3 eV of their bottom, the conduction bands have minima at Γ (one valley).", "The remaining notes are on the crystal's structure and ground state.", "Learned potentials relaxed some other structures of this formula and put them higher, and DFT didn't calculate them, so one may still be lower."]}, "run_times": {"this_property": ["r²SCAN+SOC single point with band energies, 5 runs (12 atoms, 72 k-points): from 6 s (bands at 17 k-points) to 14 s (bands at 150 k-points) on 16 vCPUs (AMD EPYC), summing to 54 s.", "Gaussian-process model of a hybrid's correction to the bands, 3 runs: 2 s each on 4 vCPUs (Intel Xeon), summing to 6 s.", "HSE06+SOC single point with band energies, 2 runs (12 atoms, 48 k-points, light settings): 32 s (bands at 20 k-points) and 34 s (bands at 28 k-points) on 16 vCPUs (AMD EPYC).", "BoltzTraP2, band interpolation and Boltzmann transport (12 atoms, 7 bands, 356 irreducible k-points): 8 s on 4 vCPUs (Intel Xeon).", "BoltzTraP2, band interpolation and search for valleys (12 atoms, 7 bands, 356 irreducible k-points): 2 s on 4 vCPUs (Intel Xeon).", "Together these used 33 vCPU-minutes."]}}